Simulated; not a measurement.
{"formula": "Cs2ZnGe3Se8", "space_group": "P2_12_12_1", "property": "relaxed structure and ground state", "method": {"name": "BEEF-vdW", "program": "VASP 6.6.1", "in_general": "The crystal is relaxed with density functional theory in VASP, a plane-wave PAW code, using BEEF-vdW, a nonlocal van der Waals functional that was trained on molecules, solids and surfaces, with spin. DFT starts from a learned potential's guess (PET-MAD or PET-OMat) where that lies near the starting structure, and from the starting structure too where the guess goes far. A few collinear magnetic orders are tried wherever a moment survives, and the relaxation keeps the starting symmetry unless such an order lowers it. All this is at 0 K, for perfectly ordered crystals, without zero-point energy, spin–orbit coupling or a Hubbard U. VASP gives the energies, forces and stresses, and our own optimiser moves the atoms and the cell, with the stress corrected for the finite cutoff."}, "values": {"volume_Å3_per_atom": 34.28, "density_g_per_cm3": 4.09, "formation_energy_eV_per_atom": -0.677, "band_gap_eV": 1.39, "least_direct_gap_eV": 1.39, "magnetic_order": "none"}, "structure": {"cell": {"a": 7.78, "b": 13.559, "c": 18.197}, "sites": [["Cs", "4a", 0.2401, 0.2, 0.3479], ["Cs", "4a", 0.2473, 0.1264, 0.9451], ["Zn", "4a", 0.01, 0.9927, 0.6497], ["Ge", "4a", 0.0128, 0.5255, 0.3488], ["Ge", "4a", 0.2329, 0.5461, 0.6808], ["Ge", "4a", 0.2374, 0.552, 0.019], ["Se", "4a", 0.0003, 0.9094, 0.0465], ["Se", "4a", 0.0022, 0.9159, 0.2591], ["Se", "4a", 0.0147, 0.1043, 0.7605], ["Se", "4a", 0.0183, 0.1035, 0.5374], ["Se", "4a", 0.2306, 0.3741, 0.6399], ["Se", "4a", 0.2376, 0.1253, 0.1496], ["Se", "4a", 0.2385, 0.3747, 0.8473], ["Se", "4a", 0.2413, 0.3797, 0.0588]], "relaxed_in": "BEEF-vdW", "starting_structure": "a measured one from the Crystallography Open Database", "before_relaxation": {"space_group": "P2_12_12_1", "cell": {"a": 7.576, "b": 12.619, "c": 17.654}, "sites": [["Cs", "4a", 0.2452, 0.1851, 0.3484], ["Cs", "4a", 0.2486, 0.1255, 0.9464], ["Zn", "4a", 0.0125, 0.9973, 0.6516], ["Ge", "4a", 0.0114, 0.5195, 0.3476], ["Ge", "4a", 0.2362, 0.549, 0.679], ["Ge", "4a", 0.2377, 0.5607, 0.0168], ["Se", "4a", 0.003, 0.8973, 0.0482], ["Se", "4a", 0.0045, 0.9037, 0.2612], ["Se", "4a", 0.0162, 0.1115, 0.7648], ["Se", "4a", 0.0212, 0.1159, 0.5392], ["Se", "4a", 0.2362, 0.367, 0.6411], ["Se", "4a", 0.2372, 0.1281, 0.1502], ["Se", "4a", 0.2383, 0.3751, 0.8447], ["Se", "4a", 0.241, 0.379, 0.0536]]}}, "measured": ["Measured at an unlisted temperature: a = 7.576 Å, b = 12.619 Å and c = 17.654 Å (Morris et al., Chemistry of Materials, 2013; COD 4001807). The relaxed volume is 13.7% larger. In the measured cell, the relaxed fractional coordinates put every atom within 0.20 Å of its measured place. One Cs atom's nearest Cs in the measured crystal lies at 4.28 Å, and in the relaxed one those two lie 4.77 Å apart. Either the calculation or the measurement may be at fault, since published coordinates are often much less sure than the cell."], "notes_on_the_results": {"notes": ["Relaxed Cs₂ZnGe₃Se₈: space group P2_12_12_1, 56 atoms in the primitive cell, 34.28 Å³ per atom, 4.09 g/cm³", "Neighbours: Cs1 has 9 Se at 3.75 to 4.40 Å [1 more Se at 4.57 Å]. Cs2 has 9 Se at 3.72 to 4.01 Å. Zn has 4 Se at 2.51 to 2.54 Å [ZnSe₄ tetrahedron, angles 101 to 114°]. Ge1, Ge2 and Ge3 have 4 Se at 2.34 to 2.47 Å [GeSe₄ tetrahedron, angles 97 to 117°]. Se1 and Se8 have 2 Ge at 2.42 to 2.47 Å (83 to 102° apart) and 3 Cs at 3.84 to 4.40 Å. Se2 and Se5 have 2 Ge at 2.42 to 2.47 Å (83 to 101° apart) and 2 Cs at 3.95 to 4.09 Å. Se3 and Se6 have 1 Ge at 2.34 to 2.37 Å, 1 Zn at 2.52 to 2.53 Å (Ge–Se–Zn 99 to 106°) and 2 Cs at 3.72 to 3.94 Å. Se4 has 1 Ge at 2.34 Å, 1 Zn at 2.54 Å (Ge–Se–Zn 99°) and 3 Cs (1 at 3.98, 1 at 4.02 and 1 at 4.07 Å). Se7 has 1 Ge at 2.36 Å, 1 Zn at 2.51 Å (Ge–Se–Zn 105°) and 1 Cs at 3.81 Å. The shortest Ge–Ge distance is 3.24 Å and Zn–Ge 3.69 Å.", "Formation energy: −0.677 eV per atom, from bcc Cs (space group Im-3m), hcp Zn (space group P6_3/mmc), Ge (space group Fd-3m) and trigonal Se (space group P3_121).", "Magnetism: no moments survive from a start with parallel spins.", "Band gap (BEEF-vdW): 1.39 eV, direct, at a point near k = (0, 0.11, 0). Here k is in the reciprocal axes of the conventional cell."]}, "run_times": {"this_calculation": ["The learned potential PET-MAD, first guess at the structure, which DFT may not use (56 atoms): 11 s on 4 vCPUs (Intel Xeon).", "VASP, BEEF-vdW single point, 2 runs (56 atoms): 12 min (4 k-points, spin-polarised, light settings) and 14 min (12 k-points) on 32 vCPUs.", "The learned potential PET-OMat, finite-difference Hessian to precondition DFT's relaxation (56 atoms): 27 s on 4 vCPUs (AMD EPYC).", "VASP, BEEF-vdW relaxation (56 atoms, 4 k-points, 6 steps): 42 min on 32 vCPUs (Intel Xeon).", "VASP, BEEF-vdW single point with band energies (56 atoms, 6 k-points, bands at 44 k-points): 57 min on 32 vCPUs (AMD EPYC).", "Together these used 66 vCPU-hours."]}}